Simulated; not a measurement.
{"formula": "MgSiAsP", "space_group": "Cc", "property": "point defect", "of": {"defect": "As vacancy"}, "method": {"name": "DD-RSH-CAM supercell at one k-point, with the atoms held where r²SCAN left them after a search in PBEsol, and corrected for its size", "program": "VASP 6.6.1, with our DFT code for the band gap and the permittivities, and pydefect 0.10.1 for the correction", "known_error": "Seven anion vacancies' levels were 0.2 eV from measured ones on average."}, "notes": ["Charges from +3 to −1 were calculated, in a supercell of 48 atoms whose images lie 10.5 Å apart. There, at one mean-value k-point, away from Γ, VASP relaxed 13 defect structures with PBEsol, and then, with r²SCAN, the best at each charge that the defect held. A relaxation stops, often at its first step in the second functional, once it is predicted to gain under 4 meV more in the first or 8 meV in the second, and that gain is counted. One that runs out of steps may have up to 50 meV left. The size correction (after Kumagai and Oba) uses a static permittivity of 10.4 to 10.7 by axis.", "The remaining notes are on the crystal's structure and ground state.", "The gap in r²SCAN is typically 20 to 30% too narrow, by our tests."], "caution": "Some of these results are doubtful; see the notes after them.", "values": {"host_band_gap_eV": 2.01, "stable_charges": [3, 2, 1, 0, -1], "transition_levels": [{"charges": "+3/+2", "above_valence_band_eV": 0.34, "below_conduction_band_eV": 1.67}, {"charges": "+2/+1", "above_valence_band_eV": 0.43, "below_conduction_band_eV": 1.58}, {"charges": "+1/0", "above_valence_band_eV": 1.01, "below_conduction_band_eV": 1.0}, {"charges": "0/-1", "above_valence_band_eV": 1.3, "below_conduction_band_eV": 0.71}]}, "structure": {"cell": {"a": 8.232, "b": 8.232, "c": 6.594, "beta": 127.78}, "sites": [["Mg", "4a", 0, 0.1317, 0], ["Si", "4a", 0.0118, 0.3802, 0.4996], ["As", "4a", 0.1519, 0.1429, 0.7494], ["P", "4a", 0.1127, 0.3969, 0.2502]], "relaxed_in": "r²SCAN", "starting_structure": "a calculated one from the Open Quantum Materials Database"}, "ground_state": {"method": "r²SCAN", "program": "our DFT code", "energy_above_hull_meV_per_atom": 2, "magnetic_order": "none"}, "notes_on_the_results": {"notes": ["VASP then ran DD-RSH-CAM on five of the defect's structures and on the perfect cell, with the atoms held. Those are the states that were stable in r²SCAN or might become so, and the hybrid hasn't tested any other charge. The valence-band top is the perfect cell's highest level, moved by r²SCAN's step from its k-point to the true top, and the gap of 2.0 eV is DD-RSH-CAM's by our DFT code. DD-RSH-CAM's share of exact exchange falls from 100% at short range to 12% at long range, which is the inverse of the crystal's electronic permittivity, and is half way between at 0.4 Å.", "As the Fermi level rises through the gap, the defect's charge goes from +3 to +2, then +1, then 0, then −1. (+3/+2) lies 0.34 eV above the valence-band top and 1.67 eV below the conduction-band bottom. (+2/+1) lies 0.43 eV above the valence-band top and 1.58 eV below the conduction-band bottom. (+1/0) lies 1.01 eV above the valence-band top and 1.00 eV below the conduction-band bottom. (0/−1) lies 1.30 eV above the valence-band top and 0.71 eV below the conduction-band bottom.", "Counting from the valence-band top, the study from r²SCAN's energies, in HSE06's gap of 1.9 eV, has (+3/+2) at 0.16 eV; (+2/+1) at 0.23 eV; (+1/0) at 0.87 eV; (0/−1) at 1.21 eV. That puts (+3/+2) 1.70 eV, (+2/+1) 1.63 eV, (+1/0) 1.00 eV and (0/−1) 0.66 eV below HSE06's conduction-band bottom.", "At a charge of +3, its 2 nearest Si (at first 2.35 Å away) move about 0.6 Å outwards, and its 2 nearest Mg (at first 2.62 Å away) move about 0.3 Å outwards. At a charge of +2, with one unpaired electron and 48% of the atoms' spin on one Si, its 2 nearest Si (at first 2.35 Å away) move by 0.1 to 0.6 Å outwards, and its 2 nearest Mg (at first 2.62 Å away) move about 0.15 Å outwards. At a charge of +1, its 2 nearest Si (at first 2.35 Å away) move about 0.1 Å inwards, and its 2 nearest Mg (at first 2.62 Å away) move by under 0.05 Å on average. At a charge of 0, with one unpaired electron and 61% of the atoms' spin on two Si and one As, its 2 nearest Si (at first 2.35 Å away) move about 0.1 Å inwards, and its 2 nearest Mg (at first 2.62 Å away) move about 0.35 Å inwards. At a charge of −1, its 2 nearest Si (at first 2.35 Å away) move about 0.2 Å inwards, and its 2 nearest Mg (at first 2.62 Å away) move about 0.5 Å inwards.", "The charge +2 is stable by only 0.04 eV, which is within this method's error, so it may not be stable at all."]}, "run_times": {"this_property": ["Our DFT code, r²SCAN DFPT permittivity and Born charges with their ground state (8 atoms, 80 k-points, further k-points of its own for the field's response): 27 s on 16 vCPUs (AMD EPYC).", "Our DFT code, RPA@r²SCAN dielectric matrix at one q-point with its ground state (8 atoms, 4 k-points, 737 empty bands, 150 eV screening cutoff): 37 s on 16 vCPUs (AMD EPYC).", "Our DFT code, DD-RSH-CAM single point (8 atoms, 60 k-points): 44 s on 16 vCPUs (AMD EPYC).", "Our DFT code, DD-RSH-CAM's screened stand-in single point with band energies (8 atoms, 60 k-points, bands at 4 k-points): 59 s on 16 vCPUs (AMD EPYC).", "Our DFT code, r²SCAN single point (8 atoms, 60 k-points): 7 s on 4 vCPUs (AMD EPYC).", "Our DFT code, HSE06 single point with band energies (8 atoms, 60 k-points, bands at 4 k-points): 65 s on 16 vCPUs (AMD EPYC).", "Our DFT code, r²SCAN single point with band energies (8 atoms, 5×5×5 k-mesh, bands at 4 k-points): 13 s on 4 vCPUs (AMD EPYC).", "Our DFT code, r²SCAN DFPT Γ-point phonons, permittivity and Born charges with their ground state (8 atoms, 80 k-points, further k-points of its own for the field's response): 46 s on 16 vCPUs (AMD EPYC).", "pydefect, finite-size charge corrections, 18 runs: 1 to 3 s each on 4 vCPUs (AMD EPYC), summing to 49 s.", "Its runs, timed or not, include those on the perfect crystal, and the semilocal search for the defect's structures."]}}